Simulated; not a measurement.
{"formula": "La4Sb2PS", "space_group": "P2/m", "property": "Mössbauer parameters", "of": {"nucleus": "121Sb"}, "method": {"name": "r²SCAN+rVV10", "program": "dft", "known_error": "In our tests its isomer shifts missed 16 measured ones by 0.5 mm/s on average, and its quadrupole couplings missed 83 measured ones of various elements, three of them Sb's, by 10% in the median."}, "notes": ["The parameters are for atoms at rest. Velocities are for the γ ray of 37.13 keV. The coupling is eQVzz, for the ground level's tabulated quadrupole moment Q of −543 mb (Stone, IAEA, INDC(NDS)-0833, 2021). A site's number counts its element's sites in the structure's order.", "The isomer shift is against InSb, from the density at the nucleus by a straight line that is fitted to the measured shifts of 16 sites. In our tests that line put InSb itself at +0.47 mm/s, and not at zero. How well it ranks similar crystals hasn't been tested.", "Spin–orbit coupling is left out, which can move the gradients at and beside Sb. In our tests it moved some heavy elements' by next to nothing, and Bi's in Bi₂Se₃ by over half."], "caution": "Some of these results are doubtful; see the notes after them.", "structure": {"cell": {"a": 7.634, "b": 4.413, "c": 7.663, "beta": 109.33}, "sites": [["La", "2m", 0.241, 0, 0.7304], ["La", "2n", 0.2529, 0.5, 0.2679], ["Sb", "1a", 0, 0, 0], ["Sb", "1e", 0.5, 0.5, 0], ["P", "1f", 0, 0.5, 0.5], ["S", "1g", 0.5, 0, 0.5]], "relaxed_in": "r²SCAN+rVV10", "starting_structure": "a calculated one from the Alexandria database"}, "values": {"sites": {"Sb1": {"isomer_shift_mm_per_s": 1.12, "quadrupole_coupling_mm_per_s": -0.63, "Vzz_1e21_V_per_m2": 1.44, "asymmetry": 0.48, "Vzz_axis": "at 44° to its shortest bond (to La)"}, "Sb2": {"isomer_shift_mm_per_s": 1.03, "quadrupole_coupling_mm_per_s": -0.85, "Vzz_1e21_V_per_m2": 1.95, "asymmetry": 0.24, "Vzz_axis": "along c"}}, "mean_isomer_shift_mm_per_s": 1.08}, "ground_state": {"method": "r²SCAN+rVV10", "program": "dft", "energy_above_hull_meV_per_atom": 44, "magnetic_order": "none"}, "notes_on_the_results": {"notes": ["At Sb1, a coarser mesh of k-points changes the quadrupole coupling by 0.04 mm/s.", "At Sb2, a coarser mesh of k-points changes the quadrupole coupling by 0.05 mm/s.", "By Löwdin's projections, Sb1's valence shell holds 1.51 s and 3.86 p electrons, of which the p orbital along the axis of Vzz holds 1.29 electrons, and the two across it 1.29 each on average; Sb2's valence shell holds 1.53 s and 3.87 p electrons, of which the p orbital along the axis of Vzz holds 1.29 electrons, and the two across it 1.29 each on average. These counts move charge from anions to cations, so they compare only between sites with like neighbours, and to about 0.03 electron. In our tests an imbalance of under 0.2 electron followed the gradient poorly. In a few test crystals an s electron was worth about −19 mm/s of shift, and a p electron +1."]}, "run_times": {"this_property": ["r²SCAN+rVV10 single point with electric field gradients, 2 runs (8 atoms): 21 s (768 k-points) and 38 s (1,760 k-points) on 16 vCPUs (AMD EPYC).", "r²SCAN+rVV10 single point (8 atoms, 384 k-points): 20 s on 16 vCPUs (AMD EPYC).", "Together these used 21 vCPU-minutes."]}}